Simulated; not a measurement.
{"formula": "AgAuSe4", "space_group": "P2/c", "property": "electric field gradients and quadrupole couplings", "method": {"name": "r²SCAN", "program": "dft", "known_error": "These runs use's own PAW data, which differ from the ground state's."}, "notes": ["The gradients are for atoms at rest. Vzz is the tensor's principal value of largest size. A coupling is the size of eQVzz/h, for the isotope's tabulated quadrupole moment Q (Stone, IAEA, INDC(NDS)-0833, 2021). A site's number counts its element's sites in the structure's order.", "Spin–orbit coupling is left out, which can move the gradients at and beside Au. In our tests it moved some heavy elements' by next to nothing, and Bi's in Bi₂Se₃ by over half.", "The remaining notes are on the crystal's structure and ground state.", "r²SCAN puts Cu's and Ag's filled d levels too high, so such a compound's gap is typically 0.6 to 1.1 eV too narrow, and can close."], "caution": "Some of these results are doubtful; see the notes after them.", "values": {"sites": {"Ag": {"Vzz_1e21_V_per_m2": -6.12, "asymmetry": 0.28}, "Au": {"Vzz_1e21_V_per_m2": 24.3, "asymmetry": 0.23, "Vzz_axis": "at 87° to its shortest bond (to Se)", "isotope": "197Au", "quadrupole_coupling_size_MHz": 322, "highest_NQR_line_MHz": 162}, "Se1": {"Vzz_1e21_V_per_m2": 41.8, "asymmetry": 0.95}, "Se2": {"Vzz_1e21_V_per_m2": -39.7, "asymmetry": 0.81}}}, "structure": {"cell": {"a": 8.391, "b": 4.38, "c": 9.257, "beta": 122.29}, "sites": [["Ag", "2e", 0, 0.0057, 0.25], ["Au", "2b", 0.5, 0.5, 0], ["Se", "4g", 0.2126, 0.4435, 0.2058], ["Se", "4g", 0.3013, 0.1362, 0.0477]], "relaxed_in": "r²SCAN", "starting_structure": "a calculated one from the Open Quantum Materials Database"}, "ground_state": {"method": "r²SCAN", "program": "dft", "energy_above_hull_meV_per_atom": 5, "magnetic_order": "none"}, "notes_on_the_results": {"notes": ["By Löwdin's projections in the DFT code, Au's d orbitals hold 9.48 electrons, and dxy + dx²−y² − (dxz + dyz)/2 − dz² is −0.34, with z along the axis of Vzz. These counts move charge from anions to cations, so they compare only between sites with like neighbours, and to about 0.03 electron. A positive imbalance makes Vzz more positive, but uneven p orbitals, which aren't counted, often outweigh it.", "The gradient at Au is less sure than the known error says. Those of linear gold(I) were 11 to 38% too small, and those of square-planar gold(III) up to 1.9 mm/s off, most of all where the measured one is near zero.", "Where the asymmetry is near 1, Vzz's sign and axis say little.", "The remaining notes are on the crystal's structure and ground state.", "The crystal lies 5 meV per atom above another structure of this formula, one built by analogy with a form of CuAuSe₄, in space group P2_1/m."]}, "run_times": {"this_property": ["r²SCAN single point with electric field gradients (12 atoms, 144 k-points): 34 s on 4 vCPUs (Intel Xeon).", "r²SCAN single point (12 atoms, 144 k-points): 33 s on 4 vCPUs (AMD EPYC).", "Together these used 4.5 vCPU-minutes."]}}